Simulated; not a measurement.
{"formula": "Sc3ZrSb2", "space_group": "P-4m2", "property": "plasma frequency and Fermi velocity", "method": {"name": "r²SCAN", "program": "The DFT code and BoltzTraP2 26.3.1", "known_error": "In our tests on 28 metals, its plasma frequencies missed the measured ones by 13% in the median and were mostly too high, most of all in the magnets Fe and FeSn, at 1.7 and 2.6 times the measured."}, "notes": ["BoltzTraP2 interpolated the bands from 187 irreducible k-points. The sums over the Fermi surface are at 300 K, without spin–orbit coupling. The plasma frequency is Drude's, unscreened. All electrons are taken to have one mean free path λ, which isn't calculated. Correlations that make electrons heavier are left out.", "These are the figures of the magnetic order that is given, and can change much with that order.", "The remaining notes are on the crystal's structure and ground state.", "r²SCAN can give a metal moments that are too large, or that the real one lacks, and can choose the wrong order."], "caution": "The crystal's structure or ground state is in some doubt; see the notes after the results.", "structure": {"cell": {"a": 4.227, "c": 7.812}, "sites": [["Sc", "1a", 0, 0, 0], ["Sc", "2g", 0, 0.5, 0.3448], ["Zr", "1b", 0.5, 0.5, 0], ["Sb", "2g", 0, 0.5, 0.7206]], "relaxed_in": "r²SCAN", "starting_structure": "a calculated one from the Alexandria database"}, "values": {"plasma_frequency_eV": 2.39, "rms_fermi_velocity_1e5_m_per_s": 2.76, "resistivity_times_mean_free_path_1e-16_ohm_m2": 24.5, "lowest_plasma_frequency_eV": 1.62, "highest_plasma_frequency_eV": 2.69, "resistivity_times_mean_free_path_along_best_axis_1e-16_ohm_m2": 19.5, "resistivity_times_mean_free_path_along_worst_axis_1e-16_ohm_m2": 50.5}, "ground_state": {"method": "r²SCAN", "program": "dft", "energy_above_hull_meV_per_atom": 14, "magnetic_order": "antiferromagnetic", "kind_of_order_is_decided_in_this_method": false}, "notes_on_the_results": {"notes": ["The plasma frequency is 2.69 eV in the ab plane and 1.62 along c, with a root mean square of 2.39. On their own k-mesh, these sums have 0.67 states per eV and atom at the Fermi level.", "The resistivity times λ is 19.5 × 10⁻¹⁶ Ω m² in the ab plane and 50.5 along c, with a harmonic mean of 24.5.", "The remaining notes are on the crystal's structure and ground state.", "The magnetic order is undecided, since the lowest states are too close to rank with confidence."]}, "run_times": {"this_property": ["r²SCAN single point with band energies, 5 runs (12 atoms, 400 k-points, spin-polarised): from 58 s (bands at 34 k-points) to 2.4 min (bands at 320 k-points) on 16 vCPUs (AMD EPYC), summing to 7.9 min.", "BoltzTraP2, band interpolation and Boltzmann transport, 3 runs (12 atoms, 18 bands): from 5 s (34 irreducible k-points) to 6 s (187 irreducible k-points) on 4 vCPUs (AMD EPYC), summing to 17 s.", "Together these used 2.1 vCPU-hours."]}}